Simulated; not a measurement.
{"material": "BaPd2P2", "space_group": "P4/mmm (123)", "method": "Plane-wave PAW DFT in our DFT code, on a perfect, fully ordered crystal, which may really be disordered, or stable only at another pressure or temperature. The main method, r²SCAN, relaxed it at 0 K within its space group, and searched its primitive cell for a lower electronic or magnetic state. Its Fermi surface is in r²SCAN, PBEsol, LAK (the meta-GGA of Lebeda, Aschebrock and Kümmel), HSE06 and r²SCAN with spin–orbit coupling, all from that structure and any moments, with no further search. Spin–orbit coupling is left out unless it's named. The interpolated bands were cut into sheets at a row of energies, for a thermal mean at 295 K, and Chambers's formula was summed over the electrons' semiclassical orbits on them, without magnetic breakdown. Except in any section on phonons, the scattering isn't calculated. Every state is assumed to have either the same mean free path λ or the same relaxation time, whose size then cancels from the weak-field Hall coefficient.", "definitions": "The Hall tensor R is that of E = (R B) × J, and is negative for electrons. Its mean is a third of its trace. The Hall density is 1/|eR|, from that mean, and counts the carriers only for a single round pocket. ρλ is the resistivity times an equal path, and its mean is that of the mean conductivity. The Hall mobility is the size of the mean R over the mean resistivity, so in an anisotropic metal it mixes directions. It's left out where the anisotropy is extreme, or puts it above the mobility for every choice of axes. The ballistic conductance is per area of the named plane. x lies along a, y in the plane of a and b, and z at right angles to both.", "tests": "Our tests, as shares of a Hall tensor's largest component (or of 0.5e-10 m³/C, if that is more), for assumed scattering: in the main method, finer meshes and sheets moved about 4,000 metals' tensors at 0 K by a median 0.3%, about one in 100 by over 10%, and the worst by 56%. Our own sum over the triangles stands in for the orbits where the usual sheets failed, where ρλ differs over tenfold between directions, or where the tensors at 0 and 295 K lie very far apart. In PBEsol, VASP with BoltzTraP2 repeated 131 cells of up to 8 atoms within a median 2.5% for equal paths and 5% for equal times, though a tenth were over about 20% off, and the worst 73%. The finer settings moved the mean transverse magnetoresistance at 100 T nm by a median 0.3% of itself and up to 20%, where it's over 0.001%. HSE06's k-mesh is twice as coarse as the others', and neither it nor the phonons' meshes were tested.", "lab_check": "Our Hall coefficients missed their lab check, which was fixed beforehand for equal paths. In 15 nonmagnetic compounds at room temperature, two of them silicides and none an aluminide, the main method's differed from the measured ones by a median 59%, with one sign wrong, and 5 of 14 elements' signs were wrong too. For equal times the compounds' differed by 57%, with no sign wrong. With the phonons' own scattering they differed by 39%, with no sign wrong, in the 14 that gave a value. Most of the measurements are of films or were read off figures, and three doubtful ones were left out. Other studies of three of our worst misses, which we looked for only afterwards, differ from those used by up to tenfold and lie nearer to ours, so these figures may overstate our errors up to twofold.", "doubts": ["Some of these results are doubtful; see the notes after them."], "with_the_phonons'_scattering": "Its phonons weren't calculated, so its stability is unchecked too.", "Hall_coefficient_at_295_K_for_assumed_scattering_1e-10_m3_C": {"r²SCAN": {"equal_mean_free_paths": {"field along a": 3.31, "field along c": -1.32, "mean": 1.77}, "equal_relaxation_times": {"field along a": 3.76, "field along c": -1.51, "mean": 2.0}}, "PBEsol": {"equal_mean_free_paths": {"field along a": 3.15, "field along c": -1.76, "mean": 1.51}, "equal_relaxation_times": {"field along a": 3.64, "field along c": -1.88, "mean": 1.8}}, "LAK": {"equal_mean_free_paths": {"field along a": 3.45, "field along c": -0.684, "mean": 2.07}, "equal_relaxation_times": {"field along a": 3.91, "field along c": -0.613, "mean": 2.4}}, "HSE06": {"equal_mean_free_paths": {"field along a": 3.04, "field along c": -1.37, "mean": 1.57}, "equal_relaxation_times": {"field along a": 3.48, "field along c": -1.24, "mean": 1.91}}, "r²SCAN with spin–orbit coupling": {"equal_mean_free_paths": {"field along a": 3.37, "field along c": -1.33, "mean": 1.8}, "equal_relaxation_times": {"field along a": 3.81, "field along c": -1.18, "mean": 2.15}}}, "its_mean_for_equal_paths": {"sign": "All 5 methods with a value have it positive, though they share that assumption.", "range_across_methods_1e-10_m3_C": 0.56, "as_percent_of_their_mean_size": 32.0}, "from_that_mean": {"r²SCAN": {"sign": "as of holes", "Hall_density_1e22_per_cm3": 3.52, "Hall_density_per_atom": 0.737, "Hall_mobility_for_each_nm_of_path_cm2_V_s": 0.798}, "PBEsol": {"sign": "as of holes", "Hall_density_1e22_per_cm3": 4.12, "Hall_density_per_atom": 0.862, "Hall_mobility_for_each_nm_of_path_cm2_V_s": 0.692}, "LAK": {"sign": "as of holes", "Hall_density_1e22_per_cm3": 3.01, "Hall_density_per_atom": 0.63, "Hall_mobility_for_each_nm_of_path_cm2_V_s": 0.925}, "HSE06": {"sign": "as of holes", "Hall_density_1e22_per_cm3": 3.98, "Hall_density_per_atom": 0.832, "Hall_mobility_for_each_nm_of_path_cm2_V_s": 0.708}, "r²SCAN with spin–orbit coupling": {"sign": "as of holes", "Hall_density_1e22_per_cm3": 3.46, "Hall_density_per_atom": 0.723, "Hall_mobility_for_each_nm_of_path_cm2_V_s": 0.812}}, "by_band_in_r²SCAN_for_equal_paths": {"about": "The bands near the Fermi level, upwards in energy, but for those with next to no part. Two that a screw axis sticks together on a face of the zone count as one.", "bands": [{"percent_of_the_conductivity": 53.3, "part_of_the_mean_Hall_coefficient_1e-10_m3_C": 3.86}, {"percent_of_the_conductivity": 45.9, "part_of_the_mean_Hall_coefficient_1e-10_m3_C": -1.66}, {"percent_of_the_conductivity": 0.8, "part_of_the_mean_Hall_coefficient_1e-10_m3_C": -0.423}]}, "magnetoresistance": {"about": "The rise of the resistivity in a field, in % and to no finer than 0.001, for equal paths. It depends only on the field times the path. A mean is over fields and currents along x, y and z. These values have no lab check.", "transverse_mean": {"r²SCAN": {"100 T nm": 0.39, "1000 T nm": 12.0}, "PBEsol": {"100 T nm": 0.45, "1000 T nm": 13.0}, "LAK": {"100 T nm": 0.35, "1000 T nm": 12.0}, "HSE06": {"100 T nm": 0.39, "1000 T nm": 13.0}, "r²SCAN with spin–orbit coupling": {"100 T nm": 0.37, "1000 T nm": 12.0}}, "longitudinal_mean": {"r²SCAN": {"100 T nm": 0.1, "1000 T nm": 2.2}, "PBEsol": {"100 T nm": 0.11, "1000 T nm": 2.4}, "LAK": {"100 T nm": 0.1, "1000 T nm": 2.2}, "HSE06": {"100 T nm": 0.11, "1000 T nm": 2.3}, "r²SCAN with spin–orbit coupling": {"100 T nm": 0.086, "1000 T nm": 2.1}}, "in_r²SCAN_at_100_T_nm": {"field along x": {"current along x": 0.099, "current along y": 0.2, "current along z": 0.35}, "field along y": {"current along x": 0.2, "current along y": 0.099, "current along z": 0.35}, "field along z": {"current along x": 0.61, "current along y": 0.61, "current along z": 0.11}}}, "Fermi_surface": {"r²SCAN": {"rho_lambda_1e-16_ohm_m2": {"along a": 18.4, "along c": 37.5, "mean": 22.2}, "mean_speed_1e5_m_s": 9.04, "ballistic_conductance_1e15_S_m2": {"(001)": 0.249, "(100)": 0.331, "(110)": 0.401, "(101)": 0.334, "(111)": 0.378}}, "PBEsol": {"rho_lambda_1e-16_ohm_m2": {"along a": 18.3, "along c": 36.0, "mean": 21.9}, "mean_speed_1e5_m_s": 8.44, "ballistic_conductance_1e15_S_m2": {"(001)": 0.258, "(100)": 0.335, "(110)": 0.404, "(101)": 0.339, "(111)": 0.381}}, "LAK": {"rho_lambda_1e-16_ohm_m2": {"along a": 18.5, "along c": 39.2, "mean": 22.4}, "mean_speed_1e5_m_s": 9.07, "ballistic_conductance_1e15_S_m2": {"(001)": 0.241, "(100)": 0.329, "(110)": 0.4, "(101)": 0.329, "(111)": 0.375}}, "HSE06": {"rho_lambda_1e-16_ohm_m2": {"along a": 18.3, "along c": 38.5, "mean": 22.2}, "mean_speed_1e5_m_s": 10.2, "ballistic_conductance_1e15_S_m2": {"(001)": 0.246, "(100)": 0.332, "(110)": 0.405, "(101)": 0.333, "(111)": 0.379}}, "r²SCAN with spin–orbit coupling": {"rho_lambda_1e-16_ohm_m2": {"along a": 18.5, "along c": 37.5, "mean": 22.2}, "mean_speed_1e5_m_s": 8.96, "ballistic_conductance_1e15_S_m2": {"(001)": 0.249, "(100)": 0.33, "(110)": 0.4, "(101)": 0.333, "(111)": 0.377}}}, "at_0_K": {"Hall_coefficient_1e-10_m3_C": {"r²SCAN": {"equal_mean_free_paths": {"field along a": 3.34, "field along c": -1.33, "mean": 1.79}, "equal_relaxation_times": {"field along a": 3.78, "field along c": -1.52, "mean": 2.01}}}, "largest_change_of_a_component_with_finer_meshes_and_sheets_in_r²SCAN": {"equal_mean_free_paths": {"1e-10_m3_C": 0.003, "percent_of_the_largest_component": 0.1}, "equal_relaxation_times": {"1e-10_m3_C": 0.003, "percent_of_the_largest_component": 0.1}}}, "copper_calculated_likewise": {"Hall_coefficient_at_295_K_1e-10_m3_C": {"with_the_phonons'_scattering": {"r²SCAN": -0.399, "PBEsol": -0.389, "RPBE": -0.477}, "equal_mean_free_paths": {"r²SCAN": -0.357, "PBEsol": -0.358, "LAK": -0.35, "HSE06": -0.375}, "equal_relaxation_times": {"r²SCAN": -0.452, "PBEsol": -0.453, "LAK": -0.444, "HSE06": -0.472}}, "transverse_magnetoresistance_at_100_T_nm_percent": {"r²SCAN": 0.027, "PBEsol": 0.027, "LAK": 0.027, "HSE06": 0.028}}, "structure_in_r²SCAN": {"conventional_cell": {"lengths_A": [4.2737, 4.2737, 5.7273], "angles_deg": [90.0, 90.0, 90.0]}, "primitive_vectors_A": [[4.2737, 0.0, 0.0], [0.0, 4.2737, 0.0], [0.0, 0.0, 5.7273]], "fractional_sites": [["Ba", 0.0, 0.0, 0.0], ["Pd", 0.0, 0.5, 0.5], ["Pd", 0.5, 0.0, 0.5], ["P", 0.5, 0.5, 0.2929], ["P", 0.5, 0.5, 0.7071]]}, "notes_on_the_results": {"doubts": ["In r²SCAN its ρλ differs 2-fold between directions, so a polycrystal's Hall coefficient can lie far from this mean."]}, "run_times": ["r²SCAN relaxation of the crystal, with a search for lower electronic states, in our DFT code (5 atoms): 120 s on 32 vCPUs (Intel Xeon).", "r²SCAN Fermi sheets at 295 K, with their orbits in a magnetic field, in our DFT code (5 atoms): 113 s on 16 vCPUs (Intel Xeon).", "r²SCAN Fermi sheets at 0 K, with their orbits in a magnetic field, in our DFT code, 2 runs (5 atoms): 11 to 53 s each on 16 vCPUs (Intel Xeon).", "PBEsol Fermi sheets at 295 K, with their orbits in a magnetic field, in our DFT code (5 atoms): 69 s on 16 vCPUs (Intel Xeon).", "LAK Fermi sheets at 295 K, with their orbits in a magnetic field, in our DFT code (5 atoms): 36 s on 16 vCPUs (Intel Xeon).", "HSE06 Fermi sheets at 295 K, with their orbits in a magnetic field, in our DFT code (5 atoms): 52 s on 16 vCPUs (Intel Xeon).", "r²SCAN with spin–orbit coupling Fermi sheets at 295 K, with their orbits in a magnetic field, in our DFT code (5 atoms): 62 s on 16 vCPUs (Intel Xeon)."]}